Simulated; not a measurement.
{"formula": "PdGaF6", "space_group": "P-1", "property": "relaxed structure and formation energy", "method": {"name": "r²SCAN", "program": "dft", "known_error": "On oxides and halides in our tests, it missed measured formation enthalpies by 0.07 eV per atom and volumes by 1% on average. Its competing phases and elements may have used any of our builds. Put on one zero, their energies agreed within 0.13 meV per atom in nine of ten, but about one magnetic run in fifty ended in another state."}, "notes": ["A learned potential took the relaxation's first steps, and DFT finished it. No distortion of lower symmetry was looked for, except any that an order of spins or orbitals brings, so the crystal may be unstable against one.", "The hull is built from a list of measured and predicted phases of these elements, in the same method. Most of those were relaxed by a learned potential and then loosely by DFT, which in a few left the potential's cell as it was.", "In our tests the cohesive energies of 22 transition metals missed by 0.4 eV per atom on average, and a compound carries its elements' errors in proportion.", "A label such as F1 counts that element's sites, in the structure's order.", "The formation energy is relative to fcc Pd (ferromagnetic in r²SCAN, unlike the real metal; the moments lower that metal by about 10 meV per Pd atom), α-Ga and F₂ molecules.", "Our list of phases has no other structure of this formula, so none was compared.", "Its gap is called direct or indirect in the zone of the magnetic cell, which is twice as large as the crystal's primitive cell and folds its bands.", "r²SCAN can choose the wrong magnetic order, or give one to a crystal that really has none."], "caution": "Some of these results are doubtful; see the notes after them.", "values": {"formation_energy_eV_per_atom": -2.139, "energy_above_hull_meV_per_atom": 53, "cohesive_energy_eV_per_atom": 3.67, "band_gap_eV": 1.05, "gap_is_direct": false, "least_direct_gap_eV": 1.1, "density_g_per_cm3": 5.0, "volume_Å3_per_atom": 12.05, "magnetic_order": "antiferromagnetic", "kind_of_order_is_decided_in_this_method": true, "net_moment_μB_per_formula_unit": 0.0, "dimensions_of_bonding": 3, "is_polar": false, "nearest_neighbours_Å": {"Ga–F": 1.83, "Pd–F": 1.96}, "neighbours": {"Pd": "6 F (2 at 1.96, 2 at 1.97 and 2 at 2.17 Å)", "Ga": "6 F (2 at 1.83 and 4 at 1.93 Å) [GaF₆ octahedron]", "F1": "1 Ga at 1.93 Å and 1 Pd at 1.96 Å (Ga–F–Pd 137°)", "F2": "1 Ga at 1.93 Å and 1 Pd at 1.97 Å (Ga–F–Pd 136°)", "F3": "1 Ga at 1.83 Å and 1 Pd at 2.17 Å (Ga–F–Pd 137°)"}, "shortest_distances_of_other_pairs_Å": {"Pd–Ga": 3.6}, "lowest_mixture_of_other_formulas": [{"formula": "GaF3", "space_group": "R-3c", "share_of_atoms": 0.5, "formation_energy_eV_per_atom": -2.903, "structure_is_from": "the Materials Project"}, {"formula": "PdF3", "space_group": "R-3", "share_of_atoms": 0.5, "formation_energy_eV_per_atom": -1.483, "structure_is_from": "our own calculations"}], "energy_above_that_mixture_meV_per_atom": 53}, "structure": {"cell": {"a": 4.908, "b": 4.927, "c": 5.304, "alpha": 62.81, "beta": 89.69, "gamma": 61.44}, "sites": [["Pd", "1a", 0, 0, 0], ["Ga", "1f", 0.5, 0, 0.5], ["F", "2i", 0.1132, 0.1437, 0.2526], ["F", "2i", 0.2507, 0.1523, 0.7433], ["F", "2i", 0.4198, 0.4571, 0.2697]], "relaxed_in": "r²SCAN", "before_relaxation": {"source": "a calculated one from the Alexandria database", "space_group": "P-1", "cell": {"a": 5.044, "b": 5.063, "c": 5.398, "alpha": 62.34, "beta": 89.73, "gamma": 61.5}, "sites": [["Pd", "1a", 0, 0, 0], ["Ga", "1f", 0.5, 0, 0.5], ["F", "2i", 0.1178, 0.1382, 0.2524], ["F", "2i", 0.2507, 0.1462, 0.7433], ["F", "2i", 0.4124, 0.4574, 0.2699]]}}, "notes_on_the_results": {"notes": ["The lowest orders that were compared lie within 1 meV per magnetic atom of each other, so in this method the crystal would order only below about 10 K, if at all, unless other pairs of spins couple more strongly.", "Through its 6 F, Pd shares corners with 6 Ga. Through its 6 F, Ga shares corners with 6 Pd.", "Without a U, the gap in r²SCAN of a compound with moments on an open d shell can be several times too narrow."]}, "run_times": {"relaxation_and_ground_state": ["The learned potential PET-MAD, first guess at the structure, which DFT may not use (8 atoms): 11 s on 4 vCPUs (Intel Xeon).", "r²SCAN single point, 8 runs (8 atoms): from 6 s (5×5×5 k-mesh, light settings) to 13 s (100 k-points, spin-polarised) on 4 vCPUs (AMD EPYC), summing to 77 s.", "r²SCAN single point, 9 runs (spin-polarised): from 5 s (16 atoms, 72 k-points, light settings) to 24 s (16 atoms, 224 k-points) on 16 vCPUs (AMD EPYC), summing to 83 s.", "r²SCAN relaxation, 4 runs (8 atoms, spin-polarised): from 10 s (100 k-points, 8 steps) to 15 s (448 k-points, 2 steps) on 16 vCPUs (AMD EPYC), summing to 52 s.", "r²SCAN single point with band energies, 3 runs (16 atoms, 224 k-points, spin-polarised): from 18 s (bands at 15 k-points) to 28 s (bands at 190 k-points) on 16 vCPUs (AMD EPYC), summing to 65 s.", "Together these used 59 vCPU-minutes."]}}